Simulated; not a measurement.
{"formula": "Ba2YWO6", "space_group": "R-3m", "property": "magnetic ground state among collinear orders", "method": {"name": "r²SCAN+U (U = 3 eV on W)", "program": "dft", "known_error": "On oxides and halides with a U in our tests, it told rightly whether a magnet has a net moment or is an antiferromagnet in 158 of 184, missed measured ordered moments by 0.3 μB on average, and gave an order to 10 of 11 that really have none. Its competing phases and elements may have used any of our builds. Put on one zero, their energies agreed within 0.13 meV per atom in nine of ten, but about one magnetic run in fifty ended in another state."}, "notes": ["The moments are spins alone, and a site's is that within a sphere whose radius is about 0.4 of its atom's shortest bond. That holds only a third to three quarters of a 4d or 5d ion's spin.", "The values with spin–orbit coupling rest on a further run, with no atom moved and the spins started along c. All the others leave it out.", "The gap in r²SCAN+U may be too narrow, but a U on Mo or W can also open a gap in a crystal that is really a metal.", "The magnetic orders were compared without spin–orbit coupling, which is strong on W, and can change which is lowest.", "A U can give moments to a compound with one d electron that really has none, as it does the metal SrVO₃, and VO₂, whose ions really pair.", "With a U, an order of the d orbitals can distort a crystal far more than it really does."], "caution": "Some of these results are doubtful; see the notes after them.", "structure": {"cell": {"a": 5.994, "c": 14.393}, "sites": [["Ba", "6c", 0, 0, 0.2511], ["Y", "3a", 0, 0, 0], ["W", "3b", 0, 0, 0.5], ["O", "18h", 0.1581, 0.8419, 0.5769]], "relaxed_in": "r²SCAN+U (U = 3 eV on W)", "starting_structure": "a guess, made by putting other elements into another crystal's structure, and relaxing or resizing it with learned potentials"}, "values": {"magnetic_order": "antiferromagnetic", "kind_of_order_is_decided_in_this_method": true, "net_moment_μB_per_formula_unit": 0.0, "site_moments_μB": {"W": [0.44, -0.44]}, "with_spin_orbit": {"sizes_of_spin_moments_μB": {"W": 0.4}}, "without_it_on_the_same_k_points": {"sizes_of_spin_moments_μB": {"W": 0.44}}, "list_of_orders": [{"order": "the ground state's order (spins opposed in 1/3 of the W–W pairs at 5.92 Å)", "energy_meV_per_magnetic_atom": -2.0}, {"order": "parallel spins", "energy_meV_per_magnetic_atom": 0}, {"order": "spins opposed in all of the W–W pairs at 5.92 Å", "energy_meV_per_magnetic_atom": 0.1}, {"order": "spins opposed in 2/3 of the W–W pairs at 5.92 Å", "energy_meV_per_magnetic_atom": 1.7}]}, "ground_state": {"method": "r²SCAN+U", "program": "dft", "energy_above_hull_meV_per_atom": 1}, "notes_on_the_results": {"notes": ["By their coarse meshes of k-points, the list's energies can be several meV off.", "The crystal's relaxation began in space group Fm-3m with 10 atoms in the primitive cell, and didn't keep that symmetry.", "The lowest calculated mixture of competing phases rests on the fitted energy of W, with which that metal's compounds are usually off by 0.1 eV for each of its atoms, and seldom by over 0.3. Alloys and other metal-rich compounds of W are left out in r²SCAN+U, and one of them might lower the mixture.", "Spins are opposed in 1/3 of the W–W pairs at 5.92 Å and in 2/3 at 5.99 Å. The spins form alternating (−1 1 1) layers, 4.9 Å apart. In the usual cubic axes of the undistorted crystal, they are (111) layers.", "This is the lowest state found from five collinear starts. The list's distances and energies, per W, are from rougher runs with fewer k-points, on the structure relaxed from parallel spins. With the two compared states relaxed and with the full k-points, this state lies 2.0 meV per W below parallel spins. The list leaves out the state without moments, which lies at +501.", "The electrons with a U may settle in several states, and this is the lowest that a search found in this cell. The orbitals with a U have less symmetry than the starting structure, and the atoms were free to follow. A run that starts from free atoms' orbitals, with high parallel spins, ends instead in a metal. That lies 22 meV per atom above the lowest state that a search of the orbitals finds, with both on a starting guess that a learned potential had relaxed and DFT hadn't."]}}